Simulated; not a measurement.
{"series": "Wet etching of SiH₂(GeH₃)–H, with 3 further water molecules", "what_changes": "the etchant", "about": "These values are gathered from the members' own records, and the series may have further members that aren't given here. A pair of members is compared in the methods that have both. The methods disagree on it if two put it in opposite orders, each by more than any stated margin, and it's otherwise too close to tell if one is within that margin. Signs are counted likewise. A percentage is null where the mean size is within the margin. Agreement between methods doesn't show that they're right.", "quantities": [{"quantity": "the free-energy barrier at 25 °C, in kJ/mol, as the largest rise from the separate reactants, their complex or an intermediate", "methods_and_checks": ["Each cluster is a free molecule, whose name gives the bond that breaks after a dash, or as atoms 1 and 2 of its SMILES, and one step's rate isn't a film's etch rate. The functionals' values are def2-TZVPD single points by PySCF 2.15.1, in SMD water unless another continuum is named, on B3LYP-D4's structures, which a learned potential proposed, and with B3LYP-D4's vibrations. Any CCSD(T) is Psi4 1.11's DLPNO, with MP2's correction to the basis limit and ωB97M-V's solvation. The separate reactants are the cluster alone, and the etchant with its waters, each at 1 mol/L but for water, which is pure. Every method's barrier is along the path whose top is the lowest found by ωB97M-V, though it may start from a minimum beside that path, and every method's highest free energy is on that same path, which needn't be the lowest by the other methods. These calculations missed their check against measurements. ωB97M-V's barriers are 13 kJ/mol (17%) off on average for molecules in water, and order 49 of 53 clearly different pairs rightly, but its differences are about as far off as the measured ones are large. Against films' etch rates it's 27 kJ/mol (30%) off for Si, Ge and their compounds, and 44 (54%) too low for metals' oxides. It orders only 24 of 35 clear pairs of films rightly, and wrongly makes nitride faster than silica in dilute HF, and Ge slower than Si in H₂O₂.", {"for": ["OH⁻", "H₃O⁺ (hydrolysis)", "water, helped by H₃PO₄", "water, helped by NH₃", "OH⁻ with N(CH₃)₄⁺"], "about": "Water's own path also runs in such a bath, so a barrier above water's doesn't mean that this etchant slows the step."}, {"for": ["H₃O⁺ (hydrolysis)"], "about": "H₃O⁺ has to stay beside the bond, and one of its own few waters attacks, so its barrier is probably higher than in a bath. "}, {"for": ["HF with H₃O⁺", "F⁻ with NH₄⁺", "HF₂⁻ with NH₄⁺", "OH⁻ with N(CH₃)₄⁺", "H₂O₂ with HF, as an oxidant", "H₂O₂ with F⁻, as an oxidant", "H₂O₂ with NH₃, as an oxidant", "H₂O₂ with HCl, as an oxidant", "peracetic acid with HF, as an oxidant", "H₂SO₅, as an oxidant"], "about": "The etchant's parts start together, and the cost of bringing them together from a dilute bath is left out."}, {"for": ["H₂O₂, as an oxidant", "HO₂⁻, as an oxidant", "peracetic acid, as an oxidant", "H₂O₂ with HF, as an oxidant", "H₂O₂ with F⁻, as an oxidant", "H₂O₂ with NH₃, as an oxidant", "H₂O₂ with HCl, as an oxidant", "peracetic acid with HF, as an oxidant", "H₂SO₅, as an oxidant"], "about": "In our oxidations by peroxides, ωB97M-V is on average 14 kJ/mol (about 12% of the barrier) above CCSD(T) at 100 highest saddles whose O–O is over 1.7 Å, by up to 49, but on average level with it at 292 shorter ones. So a barrier with a long O–O is probably too high, and its choice between two mechanisms with unlike O–O lengths is unreliable."}, {"for": ["H₂O₂, as an oxidant", "HO₂⁻, as an oxidant", "peracetic acid, as an oxidant", "H₂O₂ with HF, as an oxidant", "H₂O₂ with F⁻, as an oxidant", "H₂O₂ with NH₃, as an oxidant", "H₂O₂ with HCl, as an oxidant", "peracetic acid with HF, as an oxidant", "H₂SO₅, as an oxidant", "ClO⁻, as an oxidant"], "about": "The products' complex is the lowest oxidised form that was found, which may lie further steps beyond the last saddle."}, {"for": ["ClO⁻, as an oxidant"], "about": "The search sought only the transfer of the oxidant's O, and not of its Cl, which may be much faster."}], "members": [{"member": "water", "note": "Direct.", "ωB97M-V": 130.4, "PBE0-D3(BJ)": 120.0, "r²SCAN-D4": 112.2, "LC-ωPBE-D3(BJ)": 128.1, "CCSD(T)": 145.2, "ωB97M-V in C-PCM": 138.1}, {"member": "OH⁻", "note": "Associative.", "ωB97M-V": 67.8, "PBE0-D3(BJ)": 66.3, "r²SCAN-D4": 63.5, "LC-ωPBE-D3(BJ)": 75.1, "CCSD(T)": 75.9, "ωB97M-V in C-PCM": 65.2}, {"member": "H₃O⁺ (hydrolysis)", "note": "Direct.", "PBE0-D3(BJ)": 126.0, "r²SCAN-D4": 118.9, "LC-ωPBE-D3(BJ)": 133.5, "CCSD(T)": 141.7, "ωB97M-V in C-PCM": 131.3}, {"member": "HF", "note": "Associative.", "ωB97M-V": 83.3, "PBE0-D3(BJ)": 76.7, "r²SCAN-D4": 70.6, "LC-ωPBE-D3(BJ)": 83.6, "CCSD(T)": 93.4, "ωB97M-V in C-PCM": 94.1}, {"member": "F⁻", "note": "Associative.", "ωB97M-V": 115.9, "PBE0-D3(BJ)": 108.7, "r²SCAN-D4": 98.6, "LC-ωPBE-D3(BJ)": 120.2, "CCSD(T)": 124.5, "ωB97M-V in C-PCM": 112.5}, {"member": "HF₂⁻", "note": "Associative.", "ωB97M-V": 82.9, "PBE0-D3(BJ)": 79.1, "r²SCAN-D4": 68.9, "LC-ωPBE-D3(BJ)": 88.2, "CCSD(T)": 93.6, "ωB97M-V in C-PCM": 80.6}, {"member": "HF with H₃O⁺", "note": "Direct. Its zero leaves out the coming together of HF and H₃O⁺ from a dilute bath, whose free energy is +21 kJ/mol by ωB97M-V at 1 mol/L, from three waters round each.", "ωB97M-V": 97.9, "PBE0-D3(BJ)": 94.3, "r²SCAN-D4": 86.5, "LC-ωPBE-D3(BJ)": 99.7, "CCSD(T)": 108.0, "ωB97M-V in C-PCM": 111.2}, {"member": "F⁻ with NH₄⁺", "note": "Associative. Its zero leaves out the coming together of F⁻ and NH₄⁺ from a dilute bath, whose free energy is −6 kJ/mol by ωB97M-V at 1 mol/L, from three waters round each.", "ωB97M-V": 106.9, "PBE0-D3(BJ)": 99.0, "r²SCAN-D4": 94.0, "LC-ωPBE-D3(BJ)": 112.8, "CCSD(T)": 116.2, "ωB97M-V in C-PCM": 101.5}, {"member": "HF₂⁻ with NH₄⁺", "note": "Associative. Its zero leaves out the coming together of HF₂⁻ and NH₄⁺ from a dilute bath, whose free energy is +11 kJ/mol by ωB97M-V at 1 mol/L, from three waters round each.", "ωB97M-V": 76.9, "PBE0-D3(BJ)": 74.4, "r²SCAN-D4": 70.0, "LC-ωPBE-D3(BJ)": 79.6, "ωB97M-V in C-PCM": 79.9}, {"member": "water, helped by H₃PO₄", "note": "Direct.", "ωB97M-V": 138.1, "PBE0-D3(BJ)": 126.6, "r²SCAN-D4": 119.4, "LC-ωPBE-D3(BJ)": 132.8, "ωB97M-V in C-PCM": 146.8}, {"member": "water, helped by NH₃", "note": "Associative.", "ωB97M-V": 97.7, "PBE0-D3(BJ)": 85.0, "r²SCAN-D4": 78.2, "LC-ωPBE-D3(BJ)": 94.8, "ωB97M-V in C-PCM": 101.1}, {"member": "OH⁻ with N(CH₃)₄⁺", "note": "Associative. Its zero leaves out the coming together of C₄H₁₂N⁺ and OH⁻ from a dilute bath, whose free energy is +6 kJ/mol by ωB97M-V at 1 mol/L, from three waters round each.", "ωB97M-V": 68.4, "PBE0-D3(BJ)": 70.2, "r²SCAN-D4": 66.8, "LC-ωPBE-D3(BJ)": 76.9, "ωB97M-V in C-PCM": 58.5}, {"member": "NH₂O⁻", "note": "Associative. Its record lists a doubt.", "ωB97M-V": 79.1, "PBE0-D3(BJ)": 75.2, "r²SCAN-D4": 67.1, "LC-ωPBE-D3(BJ)": 82.8, "CCSD(T)": 90.3, "ωB97M-V in C-PCM": 75.3}, {"member": "H₂O₂, as an oxidant", "note": "Oxidation in several steps.", "ωB97M-V": 140.3, "PBE0-D3(BJ)": 124.9, "r²SCAN-D4": 94.3, "LC-ωPBE-D3(BJ)": 160.8, "CCSD(T)": 140.9, "ωB97M-V in C-PCM": 139.3}, {"member": "HO₂⁻, as an oxidant", "note": "Oxidation in several steps.", "ωB97M-V": 98.4, "PBE0-D3(BJ)": 81.7, "r²SCAN-D4": 49.9, "LC-ωPBE-D3(BJ)": 121.7, "CCSD(T)": 83.4, "ωB97M-V in C-PCM": 88.9}, {"member": "peracetic acid, as an oxidant", "note": "Oxidation in several steps.", "ωB97M-V": 137.8, "PBE0-D3(BJ)": 115.8, "r²SCAN-D4": 85.2, "LC-ωPBE-D3(BJ)": 157.0, "ωB97M-V in C-PCM": 145.8}, {"member": "H₂O₂ with HF, as an oxidant", "note": "Oxidation in several steps. Its zero leaves out the coming together of HF and H₂O₂ from a dilute bath, whose free energy is +10 kJ/mol by ωB97M-V at 1 mol/L, from three waters round each.", "ωB97M-V": 141.0, "PBE0-D3(BJ)": 125.4, "r²SCAN-D4": 100.1, "LC-ωPBE-D3(BJ)": 160.1, "ωB97M-V in C-PCM": 142.9}, {"member": "H₂O₂ with F⁻, as an oxidant", "note": "Oxidation in several steps. Its zero leaves out the coming together of F⁻ and H₂O₂ from a dilute bath, whose free energy is −6 kJ/mol by ωB97M-V at 1 mol/L, from three waters round each.", "ωB97M-V": 147.4, "PBE0-D3(BJ)": 125.3, "r²SCAN-D4": 89.9, "LC-ωPBE-D3(BJ)": 172.3, "ωB97M-V in C-PCM": 132.8}, {"member": "H₂O₂ with NH₃, as an oxidant", "note": "Oxidation in several steps. Its zero leaves out the coming together of NH₃ and H₂O₂ from a dilute bath, whose free energy is +3 kJ/mol by ωB97M-V at 1 mol/L, from three waters round each.", "ωB97M-V": 113.5, "PBE0-D3(BJ)": 95.7, "r²SCAN-D4": 65.6, "LC-ωPBE-D3(BJ)": 133.2, "ωB97M-V in C-PCM": 114.7}, {"member": "H₂O₂ with HCl, as an oxidant", "note": "Oxidation in one step. Its zero leaves out the coming together of Cl⁻, H₃O⁺ and H₂O₂ from a dilute bath, whose free energy is +42 kJ/mol by ωB97M-V at 1 mol/L, from three waters round each.", "ωB97M-V": 143.4, "PBE0-D3(BJ)": 118.8, "r²SCAN-D4": 86.1, "LC-ωPBE-D3(BJ)": 164.4, "ωB97M-V in C-PCM": 144.1}, {"member": "peracetic acid with HF, as an oxidant", "note": "Oxidation in several steps. Its zero leaves out the coming together of C₂H₄O₃ and HF from a dilute bath, whose free energy is +7 kJ/mol by ωB97M-V at 1 mol/L, from three waters round each.", "ωB97M-V": 139.6, "PBE0-D3(BJ)": 121.3, "LC-ωPBE-D3(BJ)": 158.2, "ωB97M-V in C-PCM": 146.8}, {"member": "H₂SO₅, as an oxidant", "note": "Oxidation in one step. Its zero leaves out the coming together of HSO₅⁻ and H₃O⁺ from a dilute bath, whose free energy is +20 kJ/mol by ωB97M-V at 1 mol/L, from three waters round each. Its record lists a doubt.", "ωB97M-V": 145.8, "PBE0-D3(BJ)": 107.6, "r²SCAN-D4": 74.1, "LC-ωPBE-D3(BJ)": 160.2, "ωB97M-V in C-PCM": 158.2}, {"member": "ClO⁻, as an oxidant", "note": "Oxidation in several steps.", "ωB97M-V": 93.3, "PBE0-D3(BJ)": 70.4, "r²SCAN-D4": 42.3, "LC-ωPBE-D3(BJ)": 119.9, "CCSD(T)": 81.6, "ωB97M-V in C-PCM": 88.7}]}, {"quantity": "the path's highest free energy above the separate reactants at 25 °C, in kJ/mol", "methods_and_checks": ["Each cluster is a free molecule, whose name gives the bond that breaks after a dash, or as atoms 1 and 2 of its SMILES, and one step's rate isn't a film's etch rate. The functionals' values are def2-TZVPD single points by PySCF 2.15.1, in SMD water unless another continuum is named, on B3LYP-D4's structures, which a learned potential proposed, and with B3LYP-D4's vibrations. Any CCSD(T) is Psi4 1.11's DLPNO, with MP2's correction to the basis limit and ωB97M-V's solvation. The separate reactants are the cluster alone, and the etchant with its waters, each at 1 mol/L but for water, which is pure. Every method's barrier is along the path whose top is the lowest found by ωB97M-V, though it may start from a minimum beside that path, and every method's highest free energy is on that same path, which needn't be the lowest by the other methods. These calculations missed their check against measurements. ωB97M-V's barriers are 13 kJ/mol (17%) off on average for molecules in water, and order 49 of 53 clearly different pairs rightly, but its differences are about as far off as the measured ones are large. Against films' etch rates it's 27 kJ/mol (30%) off for Si, Ge and their compounds, and 44 (54%) too low for metals' oxides. It orders only 24 of 35 clear pairs of films rightly, and wrongly makes nitride faster than silica in dilute HF, and Ge slower than Si in H₂O₂.", {"for": ["OH⁻", "H₃O⁺ (hydrolysis)", "water, helped by H₃PO₄", "water, helped by NH₃", "OH⁻ with N(CH₃)₄⁺"], "about": "Water's own path also runs in such a bath, so a barrier above water's doesn't mean that this etchant slows the step."}, {"for": ["H₃O⁺ (hydrolysis)"], "about": "H₃O⁺ has to stay beside the bond, and one of its own few waters attacks, so its barrier is probably higher than in a bath. "}, {"for": ["HF with H₃O⁺", "F⁻ with NH₄⁺", "HF₂⁻ with NH₄⁺", "OH⁻ with N(CH₃)₄⁺", "H₂O₂ with HF, as an oxidant", "H₂O₂ with F⁻, as an oxidant", "H₂O₂ with NH₃, as an oxidant", "H₂O₂ with HCl, as an oxidant", "peracetic acid with HF, as an oxidant", "H₂SO₅, as an oxidant"], "about": "The etchant's parts start together, and the cost of bringing them together from a dilute bath is left out."}, {"for": ["H₂O₂, as an oxidant", "HO₂⁻, as an oxidant", "peracetic acid, as an oxidant", "H₂O₂ with HF, as an oxidant", "H₂O₂ with F⁻, as an oxidant", "H₂O₂ with NH₃, as an oxidant", "H₂O₂ with HCl, as an oxidant", "peracetic acid with HF, as an oxidant", "H₂SO₅, as an oxidant"], "about": "In our oxidations by peroxides, ωB97M-V is on average 14 kJ/mol (about 12% of the barrier) above CCSD(T) at 100 highest saddles whose O–O is over 1.7 Å, by up to 49, but on average level with it at 292 shorter ones. So a barrier with a long O–O is probably too high, and its choice between two mechanisms with unlike O–O lengths is unreliable."}, {"for": ["H₂O₂, as an oxidant", "HO₂⁻, as an oxidant", "peracetic acid, as an oxidant", "H₂O₂ with HF, as an oxidant", "H₂O₂ with F⁻, as an oxidant", "H₂O₂ with NH₃, as an oxidant", "H₂O₂ with HCl, as an oxidant", "peracetic acid with HF, as an oxidant", "H₂SO₅, as an oxidant", "ClO⁻, as an oxidant"], "about": "The products' complex is the lowest oxidised form that was found, which may lie further steps beyond the last saddle."}, {"for": ["ClO⁻, as an oxidant"], "about": "The search sought only the transfer of the oxidant's O, and not of its Cl, which may be much faster."}], "members": [{"member": "water", "ωB97M-V": 130.4, "PBE0-D3(BJ)": 120.0, "r²SCAN-D4": 112.2, "LC-ωPBE-D3(BJ)": 128.1, "CCSD(T)": 145.2, "ωB97M-V in C-PCM": 138.1}, {"member": "OH⁻", "ωB97M-V": 67.8, "PBE0-D3(BJ)": 66.3, "r²SCAN-D4": 63.5, "LC-ωPBE-D3(BJ)": 75.1, "CCSD(T)": 75.9, "ωB97M-V in C-PCM": 65.2}, {"member": "H₃O⁺ (hydrolysis)", "PBE0-D3(BJ)": 126.0, "r²SCAN-D4": 118.9, "LC-ωPBE-D3(BJ)": 133.5, "CCSD(T)": 141.7, "ωB97M-V in C-PCM": 131.3}, {"member": "HF", "ωB97M-V": 83.3, "PBE0-D3(BJ)": 76.7, "r²SCAN-D4": 70.6, "LC-ωPBE-D3(BJ)": 83.6, "CCSD(T)": 93.4, "ωB97M-V in C-PCM": 94.1}, {"member": "F⁻", "ωB97M-V": 115.9, "PBE0-D3(BJ)": 108.7, "r²SCAN-D4": 98.6, "LC-ωPBE-D3(BJ)": 120.2, "CCSD(T)": 124.5, "ωB97M-V in C-PCM": 112.5}, {"member": "HF₂⁻", "ωB97M-V": 82.9, "PBE0-D3(BJ)": 79.1, "r²SCAN-D4": 68.9, "LC-ωPBE-D3(BJ)": 88.2, "CCSD(T)": 93.6, "ωB97M-V in C-PCM": 80.6}, {"member": "HF with H₃O⁺", "ωB97M-V": 97.9, "PBE0-D3(BJ)": 94.3, "r²SCAN-D4": 86.5, "LC-ωPBE-D3(BJ)": 99.7, "CCSD(T)": 108.0, "ωB97M-V in C-PCM": 111.2}, {"member": "F⁻ with NH₄⁺", "ωB97M-V": 106.9, "PBE0-D3(BJ)": 99.0, "r²SCAN-D4": 94.0, "LC-ωPBE-D3(BJ)": 112.8, "CCSD(T)": 116.2, "ωB97M-V in C-PCM": 101.5}, {"member": "HF₂⁻ with NH₄⁺", "ωB97M-V": 76.9, "PBE0-D3(BJ)": 74.4, "r²SCAN-D4": 70.0, "LC-ωPBE-D3(BJ)": 79.6, "ωB97M-V in C-PCM": 79.9}, {"member": "water, helped by H₃PO₄", "ωB97M-V": 138.1, "PBE0-D3(BJ)": 126.6, "r²SCAN-D4": 119.4, "LC-ωPBE-D3(BJ)": 132.8, "ωB97M-V in C-PCM": 146.8}, {"member": "water, helped by NH₃", "ωB97M-V": 97.7, "PBE0-D3(BJ)": 85.0, "r²SCAN-D4": 78.2, "LC-ωPBE-D3(BJ)": 94.8, "ωB97M-V in C-PCM": 101.1}, {"member": "OH⁻ with N(CH₃)₄⁺", "ωB97M-V": 68.4, "PBE0-D3(BJ)": 70.2, "r²SCAN-D4": 66.8, "LC-ωPBE-D3(BJ)": 76.9, "ωB97M-V in C-PCM": 58.5}, {"member": "NH₂O⁻", "ωB97M-V": 79.1, "PBE0-D3(BJ)": 75.2, "r²SCAN-D4": 67.1, "LC-ωPBE-D3(BJ)": 82.8, "CCSD(T)": 90.3, "ωB97M-V in C-PCM": 75.3}, {"member": "H₂O₂, as an oxidant", "ωB97M-V": 140.3, "PBE0-D3(BJ)": 124.9, "r²SCAN-D4": 94.3, "LC-ωPBE-D3(BJ)": 160.8, "CCSD(T)": 140.9, "ωB97M-V in C-PCM": 139.3}, {"member": "HO₂⁻, as an oxidant", "ωB97M-V": 98.4, "PBE0-D3(BJ)": 81.7, "r²SCAN-D4": 49.9, "LC-ωPBE-D3(BJ)": 121.7, "CCSD(T)": 83.4, "ωB97M-V in C-PCM": 88.9}, {"member": "peracetic acid, as an oxidant", "ωB97M-V": 137.8, "PBE0-D3(BJ)": 115.8, "r²SCAN-D4": 85.2, "LC-ωPBE-D3(BJ)": 157.0, "ωB97M-V in C-PCM": 145.8}, {"member": "H₂O₂ with HF, as an oxidant", "ωB97M-V": 141.0, "PBE0-D3(BJ)": 125.4, "r²SCAN-D4": 100.1, "LC-ωPBE-D3(BJ)": 160.1, "ωB97M-V in C-PCM": 142.9}, {"member": "H₂O₂ with F⁻, as an oxidant", "ωB97M-V": 147.4, "PBE0-D3(BJ)": 125.3, "r²SCAN-D4": 89.9, "LC-ωPBE-D3(BJ)": 172.3, "ωB97M-V in C-PCM": 132.8}, {"member": "H₂O₂ with NH₃, as an oxidant", "ωB97M-V": 113.5, "PBE0-D3(BJ)": 95.7, "r²SCAN-D4": 65.6, "LC-ωPBE-D3(BJ)": 133.2, "ωB97M-V in C-PCM": 114.7}, {"member": "H₂O₂ with HCl, as an oxidant", "ωB97M-V": 143.4, "PBE0-D3(BJ)": 118.8, "r²SCAN-D4": 86.1, "LC-ωPBE-D3(BJ)": 164.4, "ωB97M-V in C-PCM": 144.1}, {"member": "peracetic acid with HF, as an oxidant", "ωB97M-V": 139.6, "PBE0-D3(BJ)": 121.3, "LC-ωPBE-D3(BJ)": 158.2, "ωB97M-V in C-PCM": 146.8}, {"member": "H₂SO₅, as an oxidant", "ωB97M-V": 145.8, "PBE0-D3(BJ)": 107.6, "r²SCAN-D4": 74.1, "LC-ωPBE-D3(BJ)": 160.2, "ωB97M-V in C-PCM": 158.2}, {"member": "ClO⁻, as an oxidant", "ωB97M-V": 93.3, "PBE0-D3(BJ)": 70.4, "r²SCAN-D4": 42.3, "LC-ωPBE-D3(BJ)": 119.9, "CCSD(T)": 81.6, "ωB97M-V in C-PCM": 88.7}]}, {"quantity": "the free energy of the whole reaction with the neutral reagent, between separate molecules with no explicit water at 25 °C, in kJ/mol", "methods_and_checks": ["Each cluster is a free molecule, whose name gives the bond that breaks after a dash, or as atoms 1 and 2 of its SMILES, and one step's rate isn't a film's etch rate. The functionals' values are def2-TZVPD single points by PySCF 2.15.1, in SMD water unless another continuum is named, on B3LYP-D4's structures, which a learned potential proposed, and with B3LYP-D4's vibrations. Any CCSD(T) is Psi4 1.11's DLPNO, with MP2's correction to the basis limit and ωB97M-V's solvation. The separate reactants are the cluster alone, and the etchant with its waters, each at 1 mol/L but for water, which is pure.", "Against eight measured equilibria, ωB97M-V's net reactions are 28 kJ/mol (109%) too favourable for the four in which HF replaces a borate's OH, and 6 (47%) off on average for the rest.", {"for": ["HF"], "about": "Against the NBS tables (Wagman et al., J. Phys. Chem. Ref. Data 11, Suppl. 2, 1982), ωB97M-V in SMD hydrates a lone HF 14 kJ/mol (43%) too weakly, and a water 4 kJ/mol (16%) too strongly, which by itself makes the side with HF too high."}], "members": [{"member": "water", "ωB97M-V": -49.7, "PBE0-D3(BJ)": -42.6, "r²SCAN-D4": -54.0, "LC-ωPBE-D3(BJ)": -45.7, "CCSD(T)": -48.7, "ωB97M-V in C-PCM": -57.1}, {"member": "HF", "ωB97M-V": -81.6, "PBE0-D3(BJ)": -72.0, "r²SCAN-D4": -86.2, "LC-ωPBE-D3(BJ)": -76.4, "CCSD(T)": -80.3, "ωB97M-V in C-PCM": -85.2}, {"member": "H₂O₂, as an oxidant", "ωB97M-V": -407.2, "PBE0-D3(BJ)": -400.9, "r²SCAN-D4": -403.2, "LC-ωPBE-D3(BJ)": -407.7, "CCSD(T)": -419.1, "ωB97M-V in C-PCM": -404.7}, {"member": "peracetic acid, as an oxidant", "ωB97M-V": -410.6, "PBE0-D3(BJ)": -401.9, "r²SCAN-D4": -397.0, "LC-ωPBE-D3(BJ)": -412.1, "CCSD(T)": -419.7, "ωB97M-V in C-PCM": -406.1}, {"member": "H₂SO₅, as an oxidant", "ωB97M-V": -429.4, "PBE0-D3(BJ)": -422.9, "r²SCAN-D4": -417.7, "LC-ωPBE-D3(BJ)": -433.4, "CCSD(T)": -438.9, "ωB97M-V in C-PCM": -426.0}], "agreement": {"margin": 4.0, "all methods": {"on_each_member's_sign": {"agree": 5, "disagree": 0}, "on_each_pair's_order": {"agree": 9, "disagree": 1}}, "PBE0-D3(BJ) against ωB97M-V": {"on_each_member's_sign": {"agree": 5, "disagree": 0}, "on_each_pair's_order": {"agree": 9, "disagree": 0, "too_close_to_tell": 1}, "mean_difference": 7.64, "mean_absolute_difference_as_percent_of_the_mean_size": 2.8, "mean_absolute_difference_in_changes_between_members_as_percent_of_their_mean_size": 0.8}, "r²SCAN-D4 against ωB97M-V": {"on_each_member's_sign": {"agree": 5, "disagree": 0}, "on_each_pair's_order": {"agree": 9, "disagree": 0, "too_close_to_tell": 1}, "mean_difference": 4.08, "mean_absolute_difference_as_percent_of_the_mean_size": 2.8, "mean_absolute_difference_in_changes_between_members_as_percent_of_their_mean_size": 4.8}, "LC-ωPBE-D3(BJ) against ωB97M-V": {"on_each_member's_sign": {"agree": 5, "disagree": 0}, "on_each_pair's_order": {"agree": 9, "disagree": 0, "too_close_to_tell": 1}, "mean_difference": 0.64, "mean_absolute_difference_as_percent_of_the_mean_size": 1.1, "mean_absolute_difference_in_changes_between_members_as_percent_of_their_mean_size": 2.2}, "CCSD(T) against ωB97M-V": {"on_each_member's_sign": {"agree": 5, "disagree": 0}, "on_each_pair's_order": {"agree": 9, "disagree": 0, "too_close_to_tell": 1}, "mean_difference": -5.64, "mean_absolute_difference_as_percent_of_the_mean_size": 2.4, "mean_absolute_difference_in_changes_between_members_as_percent_of_their_mean_size": 3.4}, "ωB97M-V in C-PCM against ωB97M-V": {"on_each_member's_sign": {"agree": 5, "disagree": 0}, "on_each_pair's_order": {"agree": 9, "disagree": 0, "too_close_to_tell": 1}, "mean_difference": -0.12, "mean_absolute_difference_as_percent_of_the_mean_size": 1.6, "mean_absolute_difference_in_changes_between_members_as_percent_of_their_mean_size": 2.8}}}]}